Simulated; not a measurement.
{"formula": "AgMg2AlSe4", "space_group": "I-42m", "property": "phonon spectrum", "method": {"name": "harmonic phonons by finite displacements in r²SCAN+rVV10", "program": "The DFT code for the forces and phonopy 4.13 for the interpolation, with our own scripts for the force constants and sums", "known_error": "In our tests of r²SCAN on insulators without moments, the highest optical frequency at Γ, without any longitudinal shift, was typically 1.3% from the measured one (91 crystals) and the entropy at 298 K 1.2% (62), with nine in ten within about 6 and 4%, but one soft polar mode was 30% too low."}, "notes": ["The force constants are from frozen waves at 4 distinct wavevectors, on a superlattice that is at least 11 Å across.", "The LO–TO splitting is from Born charges and ε∞ found by perturbation theory with r²SCAN.", "The optical frequencies at Γ are without the shift of the longitudinal modes.", "The sums over the modes are given whether or not the crystal survives to each temperature, and leave out anharmonicity and thermal expansion.", "An instability between the calculated wavevectors could be missed, as could a weak one to a uniform strain.", "The Debye temperature is that of a Debye spectrum with the same mean frequency, and can lie far from the usual one, which rests on the sound waves.", "The dispersion's lines are in the reciprocal axes of the conventional cell, and run from Γ up to the wave that doubles the primitive cell. A point with * is interpolated, which is least sure for the lowest branches, and can make a real mode imaginary. At ζ = 0 the longitudinal modes have their shift for that direction.", "Wavevectors q are in the reciprocal axes of the conventional cell.", "The remaining notes are on the crystal's structure and ground state.", "r²SCAN+rVV10 puts Cu's and Ag's filled d levels too high, so such a compound's gap is typically 0.6 to 1.1 eV too narrow, and can close."], "values": {"has_imaginary_modes": false, "highest_frequency_cm-1": 386, "optical_frequencies_at_gamma_cm-1": [45, 45, 58, 98, 117, 117, 141, 141, 156, 157, 163, 205, 272, 283, 283, 285, 286, 286, 356, 356, 360], "highest_longitudinal_frequency_at_gamma_cm-1": 386, "frequencies_at_zone_boundary_cm-1": {"q = (1/2, 1/2, 0)": [36, 38, 41, 52, 56, 69, 82, 106, 132, 135, 138, 150, 155, 178, 194, 278, 281, 283, 284, 290, 304, 362, 368, 372], "q = (0, 0, 1)": [36, 36, 46, 63, 63, 72, 91, 91, 117, 125, 142, 142, 153, 178, 193, 268, 280, 280, 292, 292, 326, 370, 370, 376], "q = (1/2, 0, 1/2)": [36, 42, 50, 63, 72, 81, 101, 108, 120, 124, 131, 144, 162, 166, 197, 274, 276, 284, 284, 292, 307, 356, 363, 381]}, "dispersion_cm-1": {"(ζ, 0, 0)": {"ζ = 0": [0, 0, 0, 45, 45, 58, 98, 117, 117, 141, 145, 156, 157, 163, 205, 272, 283, 285, 286, 286, 303, 356, 360, 386], "ζ = 1/4*": [26, 31, 45, 50, 61, 66, 91, 110, 116, 131, 139, 159, 159, 166, 201, 270, 280, 283, 287, 289, 303, 358, 358, 384], "ζ = 1/2*": [35, 47, 49, 63, 78, 81, 92, 108, 115, 125, 133, 151, 158, 167, 196, 272, 277, 285, 288, 291, 303, 357, 363, 380], "ζ = 3/4*": [38, 43, 48, 65, 71, 74, 90, 95, 127, 131, 133, 140, 161, 167, 192, 268, 283, 284, 292, 292, 311, 366, 370, 375], "ζ = 1": [36, 36, 46, 63, 63, 72, 91, 91, 117, 125, 142, 142, 153, 178, 193, 268, 280, 280, 292, 292, 326, 370, 370, 376]}, "(ζ, ζ, 0)": {"ζ = 0": [0, 0, 0, 45, 45, 58, 98, 117, 117, 141, 145, 156, 157, 163, 205, 272, 283, 285, 286, 286, 303, 356, 360, 386], "ζ = 1/8*": [19, 24, 37, 46, 53, 62, 94, 114, 116, 136, 140, 156, 163, 164, 203, 271, 283, 283, 287, 287, 303, 358, 359, 384], "ζ = 1/4*": [33, 39, 47, 47, 72, 84, 86, 98, 113, 127, 139, 154, 166, 169, 199, 271, 280, 282, 287, 289, 304, 360, 362, 377], "ζ = 3/8*": [37, 41, 44, 50, 71, 75, 80, 105, 118, 130, 138, 152, 161, 175, 196, 275, 281, 281, 286, 290, 304, 363, 366, 371], "ζ = 1/2": [36, 38, 41, 52, 56, 69, 82, 106, 132, 135, 138, 150, 155, 178, 194, 278, 281, 283, 284, 290, 304, 362, 368, 372]}, "(0, 0, ζ)": {"ζ = 0": [0, 0, 0, 45, 45, 58, 98, 117, 117, 141, 141, 156, 161, 163, 205, 272, 283, 283, 286, 286, 321, 356, 356, 378], "ζ = 1/4*": [15, 15, 29, 46, 46, 60, 94, 113, 113, 142, 142, 155, 160, 165, 203, 271, 282, 282, 287, 287, 322, 358, 358, 378], "ζ = 1/2*": [27, 27, 45, 51, 51, 73, 85, 105, 105, 142, 142, 151, 156, 171, 198, 270, 281, 281, 289, 289, 324, 363, 363, 377], "ζ = 3/4*": [35, 35, 46, 58, 58, 76, 96, 96, 98, 139, 142, 142, 154, 176, 194, 268, 280, 280, 291, 291, 325, 368, 368, 377], "ζ = 1": [36, 36, 46, 63, 63, 72, 91, 91, 117, 125, 142, 142, 153, 178, 193, 268, 280, 280, 292, 292, 326, 370, 370, 376]}}, "density_of_states": {"bin_width_cm-1": 20, "percent_of_modes": [0, 6, 9, 9, 6, 5, 10, 6, 7, 4, 0, 0, 0, 6, 15, 4, 0, 2, 10, 1]}, "mean_frequency_cm-1": 183, "mean_frequency_by_element_cm-1": {"Ag": 73, "Mg": 249, "Al": 317, "Se": 144}, "debye_temperature_of_the_mean_frequency_K": 351, "widest_gap_cm-1": 63, "branch_groups": [{"branches": 14, "range_cm-1": [0, 178], "kinetic_energy_percent": {"Se": 67, "Ag": 21}}, {"branches": 1, "range_cm-1": [192, 205], "kinetic_energy_percent": {"Se": 94}}, {"branches": 5, "range_cm-1": [268, 293], "kinetic_energy_percent": {"Mg": 77, "Se": 22}}, {"branches": 1, "range_cm-1": [302, 326], "kinetic_energy_percent": {"Mg": 80, "Se": 18}}, {"branches": 3, "range_cm-1": [356, 386], "kinetic_energy_percent": {"Al": 80, "Se": 15}}], "zero_point_energy_meV_per_atom": 34.1, "vibrational_free_energy_meV_per_atom": {"50 K": 33, "100 K": 28, "200 K": 7, "298 K": -24, "600 K": -162, "1000 K": -404}, "vibrational_entropy_J_per_K_mol_atoms": {"50 K": 5.6, "100 K": 13.6, "200 K": 26.1, "298 K": 34.9, "600 K": 51.6, "1000 K": 64.2}, "isochoric_heat_capacity_J_per_K_mol_atoms": {"50 K": 8.3, "100 K": 14.9, "200 K": 21.0, "298 K": 22.9, "600 K": 24.4, "1000 K": 24.7}, "isochoric_specific_heat_at_298_K_J_per_g_K": 0.367, "mean_on_site_force_constant_N_per_m": {"Ag": 47, "Mg": 99, "Al": 177, "Se": 128}, "rms_displacement_along_one_axis_at_298_K_Å": {"Ag": 0.171, "Mg": 0.127, "Al": 0.109, "Se": 0.118}, "rms_displacement_along_one_axis_at_0_K_Å": {"Ag": 0.055, "Mg": 0.061, "Al": 0.053, "Se": 0.046}, "rms_displacement_by_axis_at_298_K_Å": {"Ag": {"c": 0.185, "perpendicular to c": 0.164}, "Mg": {"c": 0.13, "perpendicular to c": 0.125}, "Al": {"c": 0.107, "perpendicular to c": 0.11}, "Se": {"c": 0.121, "perpendicular to c": 0.116}}}, "structure": {"cell": {"a": 5.972, "c": 11.287}, "sites": [["Ag", "2a", 0, 0, 0], ["Mg", "4d", 0, 0.5, 0.25], ["Al", "2b", 0, 0, 0.5], ["Se", "8i", 0.2305, 0.2305, 0.3775]], "relaxed_in": "r²SCAN+rVV10", "starting_structure": "a calculated one from the Alexandria database"}, "ground_state": {"method": "r²SCAN+rVV10", "program": "dft", "energy_above_hull_meV_per_atom": 10, "magnetic_order": "none"}, "notes_on_the_results": {"notes": ["The zone's boundary is listed only where a wave doubles the cell. The softest mode there has 61% of its kinetic energy on Ag and 36% on Se, and moves the atoms mostly perpendicular to c. Ag moves furthest."]}, "run_times": {"this_property": ["r²SCAN+rVV10 single point, 11 runs (8 atoms, 128 k-points): 15 to 31 s each on 4 vCPUs, summing to 4.3 min.", "r²SCAN+rVV10 single point, 24 runs (16 atoms, 64 k-points): 11 to 25 s each on 16 vCPUs (AMD EPYC), summing to 6.8 min.", "r²SCAN DFPT permittivity and Born charges with their ground state (8 atoms, 75 k-points, further k-points of its own for the field's response): 30 s on 4 vCPUs (Intel Xeon Platinum 8488C).", "phonopy, phonon spectrum and thermal properties from given force constants (8 atoms): 2 s on 4 vCPUs (AMD EPYC).", "phonopy, phonon density of states from given force constants (8 atoms): 2 s on 4 vCPUs (AMD EPYC).", "phonopy, phonon dispersion from given force constants (8 atoms): 2 s on 4 vCPUs (AMD EPYC).", "Together these used 2.1 vCPU-hours."]}}